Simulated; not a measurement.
{"formula": "MnSbSe2Cl", "space_group": "C2/m", "property": "altermagnetism and spin splitting", "method": {"name": "r²SCAN+rVV10", "program": "dft", "known_error": "Its classing of a given order agreed with a second analysis for all 137 antiferromagnets in our tests, so it is as sure as the calculated order and structure."}, "notes": ["In the calculated order, spins are parallel out to 3.89 Å, and opposed in all of the Mn1–Mn2 pairs at 4.90 Å and in all at 6.25 Å. An element's sites are numbered as they come in the structure. The real crystal's pattern can be another.", "The values leave out spin–orbit coupling.", "The remaining notes are on the crystal's structure and ground state.", "Without a U, the gap in r²SCAN+rVV10 of a compound with moments on an open d shell can be several times too narrow.", "r²SCAN+rVV10 can choose the wrong magnetic order, or give one to a crystal that really has none."], "values": {"is_altermagnet": false, "largest_spin_moment_within_a_sphere_μB": 4.42}, "structure": {"cell": {"a": 12.938, "b": 3.887, "c": 9.795, "beta": 92.41}, "sites": [["Mn", "2a", 0, 0, 0], ["Mn", "2c", 0, 0, 0.5], ["Sb", "4i", 0.2819, 0, 0.3032], ["Se", "4i", 0.0787, 0, 0.7501], ["Se", "4i", 0.3632, 0, 0.5533], ["Cl", "4i", 0.3807, 0, 0.9278]], "relaxed_in": "r²SCAN+rVV10", "starting_structure": "a calculated one, made by putting other elements into a structure from the Materials Project or the Crystallography Open Database and relaxing it with the learned potential PET-OMat"}, "ground_state": {"method": "r²SCAN+rVV10", "program": "dft", "energy_above_hull_meV_per_atom": 10, "magnetic_order": "antiferromagnetic"}, "notes_on_the_results": {"notes": ["It isn't an altermagnet, since a translation takes one spin's atoms to the other's, which makes the two spins' bands the same at every k-point. None of the orders that were searched is one."]}}